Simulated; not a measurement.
{"formula": "C22H34Al2N2", "space_group": "P-1", "property": "electric field gradients and quadrupole couplings", "method": {"name": "r²SCAN+rVV10", "program": "dft", "known_error": "In our tests on 74 crystals, 83 quadrupole couplings of various elements lay typically 10% from the measured ones, and within 25% four times in five, though small ones can be far off."}, "notes": ["The gradients are for atoms at rest. Vzz is the tensor's principal value of largest size. A coupling is the size of eQVzz/h, for the isotope's tabulated quadrupole moment Q (Stone, IAEA, INDC(NDS)-0833, 2021). A site's number counts its element's sites in the structure's order.", "Our tests had no ²H, and no ¹⁴N in a molecule. Where water or a CH₃, NH₃ or NH₄ group turns, a measured coupling is an average, and can be far smaller.", "The remaining notes are on the crystal's structure and ground state.", "In a crystal of molecules, the gap in r²SCAN+rVV10 was typically 35 to 45% narrower than by G₀W₀ in our tests."], "structure": {"cell": {"a": 6.549, "b": 7.724, "c": 11.044, "alpha": 100.67, "beta": 92.29, "gamma": 89.64}, "sites": [["N", "2i", 0.1636, 0.0771, 0.1413], ["H", "2i", -0.0038, 0.4854, 0.1634], ["H", "2i", 0.0602, 0.8293, 0.0445], ["H", "2i", 0.0853, 0.8821, 0.2335], ["H", "2i", 0.2171, 0.5973, 0.2336], ["H", "2i", 0.1284, 0.3721, 0.329], ["H", "2i", 0.2139, 0.5201, 0.5429], ["H", "2i", 0.2162, 0.9486, 0.9613], ["H", "2i", 0.1662, 0.5764, 0.0735], ["H", "2i", 0.2323, 0.8693, 0.4332], ["H", "2i", 0.2471, 0.2217, 0.875], ["H", "2i", 0.3167, 0.3438, 0.7009], ["H", "2i", 0.3223, 1.0183, 0.6466], ["H", "2i", 0.2967, 0.6462, 0.8106], ["H", "2i", 0.366, 0.8542, 0.7833], ["H", "2i", 0.4782, 0.117, 0.9061], ["H", "2i", 0.4404, 0.6633, 0.6816], ["H", "2i", 0.4706, 0.3458, 0.9144], ["Al", "2i", 0.3291, 0.29, 0.1142], ["C", "2i", 0.0948, 0.9604, 0.0269], ["C", "2i", 0.1402, 0.0174, 0.2414], ["C", "2i", 0.1586, 0.5069, 0.1511], ["C", "2i", 0.1752, 0.2953, 0.3979], ["C", "2i", 0.1839, 0.1113, 0.3658], ["C", "2i", 0.2218, 0.3779, 0.518], ["C", "2i", 0.2316, 1.0121, 0.4572], ["C", "2i", 0.2778, 0.2787, 0.6073], ["C", "2i", 0.2811, 0.0957, 0.5769], ["C", "2i", 0.385, 0.2342, 0.9356], ["C", "2i", 0.4209, 0.719, 0.7788]], "relaxed_in": "r²SCAN+rVV10", "starting_structure": "a measured one from the Crystallography Open Database"}, "values": {"sites": {"N": {"Vzz_1e21_V_per_m2": -5.46, "asymmetry": 0.18, "isotope": "14N", "quadrupole_coupling_size_MHz": 2.7, "highest_NQR_line_MHz": 2.14}, "H1": {"Vzz_1e21_V_per_m2": 2.9, "asymmetry": 0.07, "isotope": "2H", "quadrupole_coupling_size_MHz": 0.2, "highest_NQR_line_MHz": 0.154}, "H2": {"Vzz_1e21_V_per_m2": 2.63, "asymmetry": 0.08, "isotope": "2H", "quadrupole_coupling_size_MHz": 0.182, "highest_NQR_line_MHz": 0.14}, "H3": {"Vzz_1e21_V_per_m2": 2.57, "asymmetry": 0.08, "isotope": "2H", "quadrupole_coupling_size_MHz": 0.178, "highest_NQR_line_MHz": 0.137}, "H4": {"Vzz_1e21_V_per_m2": 2.89, "asymmetry": 0.06, "isotope": "2H", "quadrupole_coupling_size_MHz": 0.199, "highest_NQR_line_MHz": 0.153}, "H5": {"Vzz_1e21_V_per_m2": 2.81, "asymmetry": 0.06, "isotope": "2H", "quadrupole_coupling_size_MHz": 0.194, "highest_NQR_line_MHz": 0.149}, "H6": {"Vzz_1e21_V_per_m2": 2.87, "asymmetry": 0.05, "isotope": "2H", "quadrupole_coupling_size_MHz": 0.199, "highest_NQR_line_MHz": 0.152}, "H7": {"Vzz_1e21_V_per_m2": 2.69, "asymmetry": 0.06, "isotope": "2H", "quadrupole_coupling_size_MHz": 0.186, "highest_NQR_line_MHz": 0.142}, "H8": {"Vzz_1e21_V_per_m2": 2.9, "asymmetry": 0.05, "isotope": "2H", "quadrupole_coupling_size_MHz": 0.2, "highest_NQR_line_MHz": 0.153}, "H9": {"Vzz_1e21_V_per_m2": 2.85, "asymmetry": 0.07, "isotope": "2H", "quadrupole_coupling_size_MHz": 0.197, "highest_NQR_line_MHz": 0.151}, "H10": {"Vzz_1e21_V_per_m2": 2.91, "asymmetry": 0.06, "isotope": "2H", "quadrupole_coupling_size_MHz": 0.201, "highest_NQR_line_MHz": 0.154}, "H11": {"Vzz_1e21_V_per_m2": 2.84, "asymmetry": 0.04, "isotope": "2H", "quadrupole_coupling_size_MHz": 0.196, "highest_NQR_line_MHz": 0.149}, "H12": {"Vzz_1e21_V_per_m2": 2.87, "asymmetry": 0.05, "isotope": "2H", "quadrupole_coupling_size_MHz": 0.198, "highest_NQR_line_MHz": 0.151}, "H13": {"Vzz_1e21_V_per_m2": 2.88, "asymmetry": 0.07, "isotope": "2H", "quadrupole_coupling_size_MHz": 0.199, "highest_NQR_line_MHz": 0.153}, "H14": {"Vzz_1e21_V_per_m2": 2.91, "asymmetry": 0.07, "isotope": "2H", "quadrupole_coupling_size_MHz": 0.201, "highest_NQR_line_MHz": 0.155}, "H15": {"Vzz_1e21_V_per_m2": 2.91, "asymmetry": 0.07, "isotope": "2H", "quadrupole_coupling_size_MHz": 0.201, "highest_NQR_line_MHz": 0.155}, "H16": {"Vzz_1e21_V_per_m2": 2.93, "asymmetry": 0.06, "isotope": "2H", "quadrupole_coupling_size_MHz": 0.202, "highest_NQR_line_MHz": 0.155}, "H17": {"Vzz_1e21_V_per_m2": 2.86, "asymmetry": 0.06, "isotope": "2H", "quadrupole_coupling_size_MHz": 0.198, "highest_NQR_line_MHz": 0.151}, "Al": {"Vzz_1e21_V_per_m2": 6.3, "asymmetry": 0.08, "Vzz_axis": "towards a neighbouring N", "isotope": "27Al", "quadrupole_coupling_size_MHz": 22.3, "highest_NQR_line_MHz": 6.69}, "C1": {"Vzz_1e21_V_per_m2": 2.89, "asymmetry": 0.54}, "C2": {"Vzz_1e21_V_per_m2": 4.28, "asymmetry": 0.3}, "C3": {"Vzz_1e21_V_per_m2": -2.09, "asymmetry": 0.1}, "C4": {"Vzz_1e21_V_per_m2": 3.31, "asymmetry": 0.16}, "C5": {"Vzz_1e21_V_per_m2": 2.19, "asymmetry": 0.55}, "C6": {"Vzz_1e21_V_per_m2": 3.09, "asymmetry": 0.06}, "C7": {"Vzz_1e21_V_per_m2": 3.18, "asymmetry": 0.21}, "C8": {"Vzz_1e21_V_per_m2": 3.65, "asymmetry": 0.01}, "C9": {"Vzz_1e21_V_per_m2": 3.0, "asymmetry": 0.07}, "C10": {"Vzz_1e21_V_per_m2": -2.23, "asymmetry": 0.06}, "C11": {"Vzz_1e21_V_per_m2": -2.09, "asymmetry": 0.12}}}, "ground_state": {"method": "r²SCAN+rVV10", "program": "dft", "energy_above_hull_meV_per_atom": 208, "magnetic_order": "none"}, "notes_on_the_results": {"notes": ["By Löwdin's projections, Al's p orbital along the axis of Vzz holds 0.33 electrons, and the two across it 0.49 each on average. These counts move charge from anions to cations, so they compare only between sites with like neighbours, and to about 0.03 electron. In our tests an imbalance of under 0.2 electron followed the gradient poorly.", "The remaining notes are on the crystal's structure and ground state.", "Its volume ends 6% smaller than in the measured structure from which it began. The calculation leaves out thermal and zero-point expansion."]}, "run_times": {"this_property": ["r²SCAN+rVV10 single point with electric field gradients (60 atoms, 72 k-points): 11 s on 16 vCPUs (AMD EPYC).", "r²SCAN+rVV10 single point (60 atoms, 72 k-points): 38 s on 16 vCPUs (AMD EPYC).", "Together these used 13 vCPU-minutes."]}}